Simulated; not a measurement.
{"formula": "MgB9N", "space_group": "R-3m", "property": "thermal expansion", "method": {"name": "the quasi-harmonic approximation to first order (Grüneisen's relation), by finite displacements in r²SCAN", "program": "The DFT code for the forces and stresses, with our own scripts for the phonons and their sums", "known_error": "In our test of r²SCAN on 31 insulators without moments, mostly simple and all bonded in three dimensions, the mean coefficient near 300 K was typically 9% from the measured one, and nine in ten were within 20%, while the seven whose axes were compared, all uniaxial, were typically 1 × 10⁻⁶/K off along an axis and 4 at worst, which a crystal that expands more may exceed."}, "notes": ["The phonons are frozen waves at 3 special wavevectors, in supercells of up to 44 atoms, with the crystal pulled and pushed by up to 0.8%.", "The modes and the stiffness are kept as at 0 K, so above 300 K a real crystal's coefficient usually rises further than these do.", "The full quasi-harmonic approximation, which lets the crystal soften as it swells and here, as a simplification, takes each frequency as a straight line in the strain, tends to overshoot in insulators.", "The listed modes are at the volume of 0 K, and their Grüneisen parameters are for pressure from all sides. A single mode's is less sure than a group's, above all at a low frequency.", "Left out are defects, melting and other changes of phase, and any anharmonicity beyond the modes' shift with strain.", "A mean coefficient is over the directions, and at one temperature unless a range is named. The bulk moduli are Reuss's bound. Those at 0 and 300 K are the static lattice's at those temperatures' volumes, so they have only the softening that comes from swelling. The modes are grouped by frequency, and their Grüneisen parameters are weighted by heat capacity. Those, the thermal pressures and any compliances are at the volume of 0 K with zero-point motion, and the mean coefficient is the thermal pressure over three times the modulus there.", "Wavevectors q are in the reciprocal axes of the conventional cell.", "The remaining notes are on the crystal's structure and ground state.", "The gap in r²SCAN is typically 20 to 30% too narrow, by our tests."], "structure": {"cell": {"a": 5.478, "c": 19.987}, "sites": [["Mg", "6c", 0, 0, 0.1959], ["B", "18h", 0.1059, 0.8941, 0.5362], ["B", "18h", 0.1078, 0.8922, 0.0676], ["B", "18h", 0.1562, 0.8438, 0.6827], ["N", "6c", 0, 0, 0.3004]], "relaxed_in": "r²SCAN", "starting_structure": "a measured one from the Crystallography Open Database"}, "values": {"mean_linear_expansion_at_300_K_1e-6_per_K": 4.3, "expansion_by_axis_at_300_K_1e-6_per_K": {"a": 3.6, "b": 3.6, "c": 5.9}, "thermal_pressure_by_axis_at_300_K_MPa_per_K": {"a": 2.6, "b": 2.6, "c": 2.9}, "compliances_at_0_K_per_TPa": {"S11 + S12": 1.95, "S13": -0.5, "S33": 2.91}, "mean_linear_expansion_by_temperature_1e-6_per_K": {"100 K": 1.4, "200 K": 2.8, "300 K": 4.3, "400 K": 5.5, "500 K": 6.4, "700 K": 7.4, "1000 K": 8.0, "1300 K": 8.3}, "mean_linear_expansion_from_300_to_1000_K_1e-6_per_K": 6.9, "fully_quasi_harmonic_expansion_at_300_K_1e-6_per_K": 4.4, "mean_gruneisen_parameter_at_300_K": 1.11, "mean_frequency_by_third_of_the_modes_cm-1": {"lowest": 356, "middle": 704, "highest": 990}, "gruneisen_parameter_by_third_of_the_modes": {"lowest": 1.2, "middle": 0.9, "highest": 1.1}, "part_of_mean_expansion_by_third_of_the_modes_1e-6_per_K": {"lowest": 2.7, "middle": 1.0, "highest": 0.6}, "thermal_pressure_at_300_K_MPa_per_K": 2.7, "zero_point_swelling_percent_of_volume": 1.24, "volume_at_300_K_Å3_per_atom": 7.98, "density_at_300_K_g_per_cm3": 2.56, "static_bulk_modulus_GPa": 215, "bulk_modulus_at_0_K_GPa": 208, "bulk_modulus_at_300_K_GPa": 206, "heat_capacity_at_constant_pressure_at_300_K_J_per_K_mol_atoms": 11.7, "specific_heat_at_300_K_J_per_g_K": 0.951, "calculated_wavevectors": [{"at": "q = (0, 0, 3/2)", "percent_of_zone": 25.0, "modes_as_cm-1_and_gruneisen_parameter": [[114, 3.3], [114, 3.3], [161, 1.1], [161, 1.1], [190, 2.11], [192, 2.13], [192, 2.13], [275, 1.19], [286, 1.01], [286, 1.01], [358, 1.03], [375, 0.3], [400, 1.12], [405, 1.04], [415, 0.51], [415, 0.51], [502, 0.44], [502, 0.44], [520, 0.29], [536, 0.55], [536, 0.55], [548, 0.83], [585, 0.85], [585, 0.85], [620, 0.79], [620, 0.79], [621, 0.78], [663, 0.63], [663, 0.69], [663, 0.69], [700, 1.03], [700, 1.03], [727, 1.01], [741, 0.8], [741, 0.8], [759, 0.92], [777, 0.91], [777, 0.91], [782, 1.19], [782, 1.19], [789, 1.16], [792, 0.84], [795, 1.04], [801, 1.0], [801, 1.0], [814, 1.18], [815, 1.06], [815, 1.06], [868, 1.07], [868, 1.07], [882, 0.64], [882, 0.64], [908, 1.05], [936, 0.92], [1028, 0.99], [1041, 1.17], [1069, 1.33], [1069, 1.33], [1081, 1.22], [1081, 1.22], [1097, 1.31], [1097, 1.31], [1114, 1.38], [1114, 1.38], [1134, 1.22], [1191, 1.43]]}, {"at": "q = (1/2, 0, 1/2)", "percent_of_zone": 25.0, "modes_as_cm-1_and_gruneisen_parameter": [[110, 4.0], [139, 2.9], [170, 2.49], [202, 1.3], [210, 1.68], [237, 1.17], [285, 0.39], [326, 1.07], [330, 0.75], [336, 1.03], [372, 0.91], [407, 0.54], [408, 0.43], [421, 0.43], [430, 0.85], [441, 0.31], [466, 0.7], [482, 0.72], [505, 0.68], [545, 0.8], [546, 0.86], [572, 0.8], [579, 1.03], [596, 0.68], [604, 0.72], [614, 0.8], [626, 0.8], [627, 0.8], [655, 0.67], [673, 0.73], [684, 1.0], [696, 0.76], [697, 0.6], [708, 1.03], [732, 1.01], [754, 0.83], [757, 1.1], [757, 0.88], [769, 1.01], [773, 0.93], [782, 1.03], [787, 1.11], [795, 1.24], [802, 1.23], [811, 1.11], [821, 0.8], [824, 0.92], [845, 0.94], [846, 0.83], [857, 0.8], [888, 0.91], [892, 0.99], [908, 0.99], [940, 0.95], [1034, 1.15], [1040, 1.06], [1057, 1.28], [1091, 1.29], [1095, 1.14], [1101, 1.34], [1103, 1.26], [1106, 1.42], [1108, 1.34], [1111, 1.22], [1127, 1.35], [1184, 1.42]]}, {"at": "q = (0, 1/2, 1)", "percent_of_zone": 50.0, "modes_as_cm-1_and_gruneisen_parameter": [[111, 4.0], [136, 3.4], [172, 2.34], [196, 1.65], [224, 1.4], [247, 1.26], [276, 0.76], [278, 0.61], [293, -0.04], [379, 0.76], [396, 0.48], [402, 0.9], [416, 0.38], [429, 0.26], [437, 0.93], [454, 1.06], [454, 0.47], [495, 1.09], [524, 0.97], [542, 0.83], [550, 0.39], [560, 1.09], [573, 0.79], [615, 0.73], [615, 0.92], [619, 0.69], [619, 0.51], [626, 0.93], [635, 0.74], [659, 0.99], [662, 0.81], [685, 0.65], [702, 1.09], [712, 0.56], [712, 0.83], [742, 0.95], [748, 0.87], [759, 1.01], [775, 0.9], [784, 0.94], [787, 1.26], [793, 1.01], [796, 0.9], [801, 1.26], [805, 1.18], [822, 0.87], [840, 1.03], [848, 0.82], [858, 1.0], [866, 0.91], [867, 0.97], [910, 0.89], [916, 0.94], [918, 0.97], [1035, 1.17], [1040, 1.04], [1057, 1.28], [1090, 1.32], [1093, 1.3], [1097, 1.15], [1100, 1.39], [1114, 1.3], [1115, 1.36], [1125, 1.31], [1125, 1.21], [1181, 1.43]]}]}, "measured": ["Measured: density 2.57 g/cm³ (trigonal, X-ray density from lattice parameters).", "Measured: volume 7.96 Å³/atom (293 K, diffraction)."], "ground_state": {"method": "r²SCAN", "program": "dft", "energy_above_hull_meV_per_atom": 0, "magnetic_order": "none"}, "notes_on_the_results": {"notes": ["As a check, a set that samples the zone more coarsely (one special wavevector, in a supercell of 44 atoms) gives a mean coefficient of 4.3 × 10⁻⁶/K and a mean Grüneisen parameter of 1.10. Along an axis the two sets' coefficients differ by up to 0.4 × 10⁻⁶/K. Both sets were chosen by the learned potentials PET-OMAD and PET-MAD, which give 4.2 and 4.5 × 10⁻⁶/K for the mean coefficient, on structures that the potentials relaxed and DFT didn't.", "In the coarser set of wavevectors, the Grüneisen parameters of the groups of modes differ by up to 0.02, and their mean frequencies by up to 2%.", "Modes with a negative Grüneisen parameter cancel under 1% of what the rest adds to the mean coefficient. In the coarser set that share is 0%.", "In DFT the crystal has no imaginary mode at the wavevectors that were calculated for these numbers, near the volume that zero-point motion gives it. It is stable throughout the zone in the learned potentials PET-OMAD, PET-MAD and PET-OMat, on structures that the potentials relaxed and DFT didn't.", "A separate calculation of its harmonic spectrum, by frozen waves, found no imaginary mode at its own wavevectors."]}, "run_times": {"this_property": ["The learned potential PET-OMAD, relaxation, and quasi-harmonic phonons in supercells (22-atom unit cell): 6.0 min on 4 vCPUs (AMD EPYC).", "The learned potential PET-MAD, relaxation, and quasi-harmonic phonons in supercells (22-atom unit cell): 5.6 min on 4 vCPUs (AMD EPYC).", "The learned potential PET-OMat, relaxation, and quasi-harmonic phonons in supercells (22-atom unit cell): 3.5 min on 4 vCPUs (Intel Xeon).", "r²SCAN single point, 26 runs (22 atoms, 196 k-points): 10 to 25 s each on 4 vCPUs (AMD EPYC), summing to 6.5 min.", "r²SCAN single point, 184 runs (44 atoms): from 13 s (72 k-points) to 37 s (80 k-points) on 16 vCPUs, summing to 60 min.", "Together these used 17 vCPU-hours."]}}